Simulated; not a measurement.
{"formula": "BaCa5As4", "space_group": "C2/m", "property": "refractive index and optical absorption", "method": {"name": "r²SCAN+rVV10 by independent particles, moved to HSE06's gap, without excitons, local fields, phonons or spin–orbit coupling", "program": "dft", "known_error": "In our tests on 54 crystals with direct gaps over 1.2 eV, it missed the refractive index measured below the gap by 3% on average, while Abbe numbers were about a quarter too high, and absorption near the edge was often only half the measured."}, "notes": ["The onsets share the error of HSE06's gap. In our tests on 150 semiconductors to which it gave 1 to 4 eV, HSE06 missed the measured gap by 0.3 eV on average, and was up to about 1 eV too narrow in ionic ones.", "Coordinates of k are in the reciprocal axes of the conventional cell."], "caution": "Some of these results are doubtful; see the notes after them.", "values": {"refractive_index_at_long_wavelengths": 2.73, "electronic_permittivity": 7.46, "refractive_index_at_589_nm": 3.29, "refractive_index_at_589_nm_by_polarisation": {"along b": 3.18, "at 46° from c": 3.22, "at 41° from a": 3.47}, "birefringence_at_long_wavelengths": 0.055, "birefringence_at_589_nm": 0.298, "abbe_number": null, "onset_of_direct_absorption_at_1_per_μm_eV": 1.7, "onset_above_band_gap_eV": 0.39, "onset_of_direct_absorption_at_10_per_μm_eV": 2.21, "direct_absorption_at_589_nm_per_μm": 8.4, "efficiency_of_an_ideal_solar_cell_0.5_μm_thick_by_direct_absorption_percent": 25.0}, "structure": {"cell": {"a": 17.552, "b": 4.68, "c": 7.497, "beta": 95.04}, "sites": [["Ba", "2a", 0, 0, 0], ["Ca", "2c", 0, 0, 0.5], ["Ca", "4i", 0.3252, 0, 0.0096], ["Ca", "4i", 0.336, 0, 0.5205], ["As", "4i", 0.1915, 0, 0.2427], ["As", "4i", 0.4529, 0, 0.2686]], "relaxed_in": "r²SCAN+rVV10", "starting_structure": "a calculated one from the Alexandria database"}, "ground_state": {"method": "r²SCAN+rVV10", "program": "dft", "energy_above_hull_meV_per_atom": 107, "magnetic_order": "none"}, "notes_on_the_results": {"notes": ["Every transition is moved up by 0.26 eV, which makes the least direct gap 1.36 eV, as in HSE06. The band gap in HSE06 is 1.31 eV, and without phonons nothing is absorbed between the two.", "The transition across r²SCAN+rVV10's least direct gap, at the zone-boundary point k = (1, 0, 0), is weak: its Kane energy 2|p|²/m is 0.04 eV, as a mean over polarisations. The first transition at that point whose mean Kane energy is 1 eV or more lies 0.40 eV higher.", "Direct absorption that is under 1 per μm, but can still matter in a thick piece, begins at the least direct gap of 1.36 eV.", "Some polarisation reaches 1 per μm at 1.42 eV, and at 1.94 eV all of them do, a spread of 0.52 eV. The first polarisation lies at 33° from c and the last at 29° from a, 89° apart.", "Up to 8 eV, the mean ε₂, smoothed by 0.1 eV, has a peak of 10 at 4.1 eV.", "Light of 589 nm lies above the direct gap, so the index there is the real part of a complex one, which we haven't tested and which can change fast with the wavelength. The mean index rises by 0.0963 from 656 to 486 nm, for an Abbe number of 23.8, which doesn't count, since the crystal absorbs at or near those wavelengths.", "Sunlight (AM1.5G) offers 35.6 mA/cm² above the band gap of 1.31 eV, of which a film 500 nm thick on a mirror, with no reflection at its front, absorbs 26.9. With only the radiative loss of a perfect absorber with that gap, a film's efficiency would be 25.0%.", "The remaining notes are on the crystal's structure and ground state.", "At its size, the gap in r²SCAN+rVV10 is typically 20 to 40% too narrow, by our tests, and can be under half the real one."]}, "run_times": {"this_property": ["HSE06 single point with band energies (10 atoms, 48 k-points, bands at 2 k-points): 28 s on 16 vCPUs (AMD EPYC).", "r²SCAN+rVV10 single point with independent-particle optics (10 atoms, 60 k-points, 30-point k-mesh for the optics, 144 bands, k·p interpolation between the k-points): 90 s on 4 vCPUs (AMD EPYC).", "r²SCAN+rVV10 single point with independent-particle optics (10 atoms, 60 k-points, 1 k-point for the optics, 47 empty bands): 38 s on 4 vCPUs (AMD EPYC).", "Together these used 16 vCPU-minutes."]}}